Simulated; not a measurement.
{"formula": "YNi2Ge2", "space_group": "I4/mmm", "property": "dilute substitutional solute", "of": {"solute": "P"}, "method": {"name": "r²SCAN supercell, relaxed in a fixed cell and corrected for its strain", "program": "dft", "known_error": "In pure non-magnetic metals, plain r²SCAN missed 22 measured heats of solution by 0.13 eV on average and up to 0.5, 32 changes of volume by 0.6 Å³ and up to 3.8, with transition metals' the worst, and 18 bindings with a vacancy by 0.07 eV and up to 0.2, and all three heats at saturation were 0.3 to 0.7 eV too high; no compound was checked."}, "notes": ["One atom of P took the place of one of Ge or Ni or Y in a supercell of 60 atoms that repeats every 9.9 Å, and the atoms were relaxed in the fixed cell. Each of three unlike sites was calculated."], "caution": "Some of these results are doubtful; see the notes after them.", "structure": {"cell": {"a": 4.042, "c": 9.736}, "sites": [["Y", "2a", 0, 0, 0], ["Ni", "4d", 0, 0.5, 0.25], ["Ge", "4e", 0, 0, 0.3703]], "relaxed_in": "r²SCAN", "starting_structure": "a calculated one from the Materials Project"}, "values": {"replaces": "Ge", "heat_of_solution_from_its_element_eV": -1.99, "chemical_potential_of_the_replaced_atom_for_that_heat_from_its_element_eV": -0.95, "heat_of_solution_at_saturation_eV": -0.02, "change_of_volume_Å3_per_solute_atom": -5.2}, "ground_state": {"method": "r²SCAN", "program": "dft", "energy_above_hull_meV_per_atom": 0, "magnetic_order": "none"}, "notes_on_the_results": {"notes": ["Its heat of solution on Ge is −1.99 eV, counted from black P (space group Cmce; measured enthalpies usually start from red P or else from white P, which lies higher), so dissolving it gives off heat. That is for the growth of the host that favours the solute most, with a chemical potential, counted from the element at 0 K, of −0.95 eV for Ge, in equilibrium with solid YNi₃Ge₂ from Alexandria and solid YNiGe from the Materials Project. The heat would be 0.82 eV on Ni and 2.02 eV on Y, in the growth that favours each. So those differences needn't be site preferences. The P prefers the site of Ge to that of Ni by 3.27 eV where the host is grown poorest in Ge, the site of Ge to that of Ni by 1.92 eV where it is poorest in Ni, and the site of Ge to that of Ni by 1.94 eV where it is poorest in Y. At saturation the heat on Ge is −0.02 eV, with chemical potentials, counted from the elements at 0 K, of −1.21 eV for P and −0.19 eV for Ge, in equilibrium with solid NiGe from the Materials Project, solid YP from the Materials Project and solid Y₆Ni₂₀P₁₃ from the Materials Project. With little or no cost even then, it may dissolve far beyond the dilute limit, or form a compound that isn't listed.", "With the P on Ge, relaxing moves the nearest atoms: 4 Ni by 0.13 Å inwards; 1 Ge by 0.04 Å inwards. The P ends 0.03 Å off the site, and as nearest neighbours has 4 Ni at 2.22 Å and 1 Ge at 2.46 Å. By the cell's stress and the host's bulk modulus, each atom of P would shrink the crystal by 5.2 Å³, or 32% of a mean atom's volume. This state has no moments, and no run started with one on the solute.", "On Ni the P would change the volume by +5.1 Å³, and has 2 Ni at 2.31 Å and 4 Ge at 2.36 to 2.61 Å. On Y it would change the volume by +1.6 Å³, ends 1.02 Å off the site, and has 2 Ni at 2.25 Å and 2 Ge at 2.42 to 2.68 Å.", "No site between the atoms was calculated. Each cell was relaxed again after the P had been pushed 0.3 Å off its place, so that no symmetry could hold it. That lowered the cell's energy by 1.25 eV for the lone P on Y, and the results above are for that form. A lower form may still have been missed. Zero-point motion and the entropy of vibrations are left out."]}, "run_times": {"this_property": ["Choice of a supercell: 2 s on 16 vCPUs (AMD EPYC).", "r²SCAN single point, 3 runs (5 atoms, 2,100 k-points): 44 to 49 s each on 4 vCPUs (AMD EPYC), summing to 2.4 min.", "r²SCAN single point, 8 runs (60 atoms): from 50 s (18 k-points, spin-polarised) to 5.9 min (175 k-points) on 16 vCPUs (AMD EPYC), summing to 26 min.", "r²SCAN relaxation in a fixed cell, 10 runs (60 atoms, 18 k-points): from 37 s (4 steps) to 2.1 min (9 steps) on 16 vCPUs (AMD EPYC), summing to 13 min.", "Together these used 10 vCPU-hours.", "Its runs, timed or not, include those on the perfect crystal, but not any shared ones behind its elements' energies and its competing phases."]}}